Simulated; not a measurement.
{"formula": "Y6CoAl2", "space_group": "Imm2", "property": "magnetic ground state among collinear orders", "method": {"name": "r²SCAN", "program": "dft", "known_error": "On metals of V to Ni other than oxides and halides in our tests, it told rightly whether a magnet has a net moment or is an antiferromagnet in 82 of 96, made strong magnets' net moments 14% too large on average, and gave moments to 13 of 22 that have no magnetic order. Its competing phases and elements may have used any of our builds. Put on one zero, their energies agreed within 0.13 meV per atom in nine of ten, but about one magnetic run in fifty ended in another state."}, "notes": ["The moments are spins alone, and a site's is that within a sphere whose radius is about 0.4 of its atom's shortest bond.", "A label such as Y2 counts that element's sites, in the structure's order.", "The polarisation is averaged over about 0.1 eV.", "Moments that are too large can reverse the polarisation's sign, as they do in iron.", "r²SCAN puts the magnetic metals Cr, Fe and Co too low in energy beside many of their compounds, so one that has been made can seem unstable, most of all where that element is among its competing phases.", "In our tests r²SCAN made most magnetic metals' net moments too large, a few by over half. A weak moment can be several times too large, and even a large one may not be real."], "caution": "Some of these results are doubtful; see the notes after them.", "values": {"magnetic_order": "ferromagnetic", "kind_of_order_is_decided_in_this_method": true, "net_moment_μB_per_formula_unit": 2.99, "magnetisation_T": 0.15, "site_moments_μB": {"Y2": 0.49, "Y1": 0.12, "Y4": 0.27, "Y5": 0.22, "Y6": 0.03, "Co2": 1.29, "Co1": 1.26, "Al": -0.08}, "spin_polarisation_at_fermi_level_percent": 93, "list_of_orders_from_another_structure_or_filling": [{"order": "parallel spins", "energy_meV_per_magnetic_atom": 0}, {"order": "spins opposed in 1/3 of the Co–Y pairs at 3.46 Å and none of the Co–Co pairs at 3.73 Å", "energy_meV_per_magnetic_atom": 102}, {"order": "spins opposed in half of the Co–Y pairs at 3.46 Å and all of the Co–Co pairs at 3.73 Å", "energy_meV_per_magnetic_atom": 110}]}, "structure": {"cell": {"a": 7.491, "b": 14.73, "c": 8.631}, "sites": [["Y", "2a", 0, 0, 0], ["Y", "2b", 0, 0.5, 0.4561], ["Y", "4c", 0.2323, 0, 0.6262], ["Y", "4d", 0, 0.2119, 0.5457], ["Y", "4d", 0, 0.3076, 0.1009], ["Y", "8e", 0.239, 0.3781, 0.7533], ["Co", "2a", 0, 0, 0.3686], ["Co", "2b", 0, 0.5, 0.9049], ["Al", "8e", 0.1955, 0.1691, 0.8702]], "relaxed_in": "r²SCAN", "starting_structure": "a calculated one from the Alexandria database"}, "ground_state": {"method": "r²SCAN", "program": "dft", "energy_above_hull_meV_per_atom": 40}, "notes_on_the_results": {"notes": ["By their coarse meshes of k-points, the list's energies can be several meV off.", "The runs in the list of orders had another structure, spin state or filling of the orbitals than the ground state, so their energies don't measure the coupling of its spins.", "The crystal's relaxation began in space group P-62m with 9 atoms in the primitive cell, and didn't keep that symmetry.", "This is the lowest state found from eight collinear starts. The list's distances and energies, per Co, are from rougher runs with fewer k-points, on the structure to which parallel spins first relaxed. With the two compared states relaxed and with the full k-points, the best other state (spins opposed in 3/5 of the Co–Y pairs at 3.46 Å and all of Co–Co at 3.73 Å) lies 27 meV per Co higher. The list leaves out further states, from +180 up.", "Parallel spins gain 147 meV per Co by a distortion that changes the crystal's symmetry, to which an opposed order led, and the comparison allows for that.", "The minority spin has a gap of 0.19 eV, with the Fermi level within 0.05 eV of its upper edge."]}}